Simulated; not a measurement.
{"material": "amorphous SiO₂/largely crystalline HfO₂ with an oxide layer of 75% Li and 25% Mo", "family": "dipole layers between amorphous silica and largely crystalline hafnia", "design": {"dopant": "Mo", "codopant": "Li", "share": 75}, "added_cations_1e14_per_cm2": {"Li": 5.44, "Mo": 1.81}, "method": "Learned potentials made this structure. NEP89 quenched the two films, and PET-MAD relaxed them, and then, with every mass set to 25 u, melted the middle of the stack at 5000 K, held it at 3200 K for 4.5 ps, cooled it to 1400 K in 9 ps and then to 100 K, and relaxed it. r²SCAN at 500 eV (PAW, Γ point, dipole correction) then relaxed it for up to 12 steps, towards 0.12 eV/Å. Atoms tagged 0 stayed where the potentials put them, and those tagged 2 moved as one body. The undoped stacks' and crystalline oxides' values were calculated beforehand in the DFT code, with the same PAW files. A threshold shift is the vacuum step of a blank, which is the same stack with a layer of HfO₂, less this stack's.", "check_against_measurements": "This method missed its check: for six elements, differences between mean shifts were 0.32 V off, where 0.25 was allowed and predicting no change gives 0.44. That supports a large change's direction, and not its size. The other quantities are unchecked. No measured shift was compared for Li. No measured shift was compared for Mo.", "limits": "There is no silicon channel, gate metal or fixed charge, and the layer was put at the interface by hand. The potentials have no explicit long-range electrostatics. PET-MAD's energies favour large dipoles more than r²SCAN's do, so it probably exaggerates differences between layers. The slab's free faces can set its gap. The melt's height is fixed by an assumed volume for each oxide, which the added thickness mostly repeats.", "note": "This is one small glass. Its step scatters from glass to glass by 0.6 to 1.2 V, depending on the layer, so only the mean of many is a prediction. A state's shares are as the DFT code divides it among the atoms, and another division would give other shares.", "zero_of_the_shifts": "The blank only adds HfO₂ to HfO₂, which should shift nothing, yet its vacuum step lies 0.26 ± 0.05 V from that of the stack with no layer, for an unknown cause. So the zero of these shifts is unsure by about that much, and those from the blank were mostly more negative than the measured ones.", "threshold_shift_of_all_cells_V": {"mean": -0.818, "standard_error": 0.082, "cells": 128, "mean_from_the_stack_with_no_layer": -0.553}, "r2SCAN": {"vacuum_step_hafnia_less_silica_eV": -0.615, "slab_gap_eV": 2.721, "highest_filled_state_shares": {"Si": 0.0, "O": 0.95, "Hf": 0.04, "Li": 0.0, "Mo": 0.0}, "lowest_empty_state_shares": {"Si": 0.0, "O": 0.4, "Hf": 0.06, "Li": 0.01, "Mo": 0.54}, "threshold_shift_V": -0.778, "largest_force_left_eV_per_angstrom": 0.095, "dopants": {"Li": {"effective_coordination_number": 2.86, "oxygen_bond_angstrom": 1.93, "share_of_its_oxygens_on_Si": 0.18, "share_of_its_oxygens_on_Hf": 0.82}, "Mo": {"effective_coordination_number": 3.93, "oxygen_bond_angstrom": 1.767, "share_of_its_oxygens_on_Si": 0.0, "share_of_its_oxygens_on_Hf": 0.88}}, "Si_O_Si_bridges": 45, "oxygens_on_one_Si": 6, "O_O_bonds": 0}, "structure_from_the_learned_potentials": {"cell_angstrom": [10.5, 10.5, 28.0], "elements": "Si O O O O O O O O O Si Si O Si O O O O O Si O O Si Si Si O O Si O O O O O Si Si Si Si O O O Si O Si O O Si O Si O O O O O O O Si Si O O Si O Si Si O O Si O O O O O Si Hf Hf O Hf Hf O O O Hf O Hf O O O O O O O O O O O Hf Hf O O O O O O O O O O O Hf O O O Hf O Hf Hf O Hf O O Hf O Hf Hf O O Hf O O Hf O O Hf Hf O Hf O O O Hf O Hf O O Hf Li Mo Mo O O Li O O O Li Li Li O O Li O O", "tags": "01001000000011111010000110011010001111010101011010101011001001100001111011121212221222222221112211222112122112121211121212221112211121211112122111111111111111111", "positions_angstrom": [[1.001, 0.464, 6.138], [0.772, 9.163, 9.894], [0.733, 9.462, 5.512], [10.414, 1.648, 5.797], [2.535, 9.417, 11.885], [9.079, 9.995, 8.476], [3.467, 5.588, 7.351], [7.79, 6.24, 5.15], [2.524, 7.428, 5.525], [0.857, 7.606, 7.463], [3.625, 1.691, 6.602], [9.263, 5.832, 5.733], [9.85, 3.179, 11.204], [3.859, 10.349, 11.907], [8.199, 1.54, 12.556], [7.695, 4.025, 12.13], [7.244, 6.563, 11.432], [1.061, 4.887, 7.7], [4.608, 10.163, 13.337], [0.24, 6.236, 8.093], [2.949, 3.075, 7.089], [9.174, 3.035, 7.83], [0.988, 7.881, 5.861], [8.175, 5.318, 11.218], [2.533, 3.964, 10.908], [4.939, 6.402, 5.202], [7.831, 2.153, 5.772], [0.457, 1.98, 11.236], [0.139, 6.262, 9.68], [4.55, 7.909, 7.282], [5.007, 2.104, 10.016], [6.599, 3.22, 7.83], [0.977, 0.293, 7.744], [2.572, 4.368, 7.963], [8.34, 2.654, 11.43], [0.073, 10.34, 9.012], [0.48, 6.061, 11.234], [7.413, 9.002, 10.336], [10.41, 6.859, 5.141], [5.492, 8.172, 12.158], [3.802, 6.824, 6.317], [7.721, 2.292, 10.001], [9.294, 2.764, 6.206], [8.111, 4.784, 9.667], [5.089, 1.95, 5.934], [6.414, 7.833, 10.899], [2.965, 4.524, 9.486], [7.906, 3.385, 8.807], [1.8, 2.573, 10.588], [3.947, 0.714, 7.836], [0.437, 1.394, 12.709], [9.305, 6.053, 7.357], [10.374, 0.988, 10.109], [6.349, 5.993, 7.312], [1.478, 4.89, 11.664], [4.652, 2.451, 11.6], [7.565, 9.588, 8.806], [6.233, 4.165, 5.376], [1.267, 7.36, 11.715], [6.339, 5.727, 5.706], [6.504, 0.295, 8.58], [4.989, 0.69, 9.162], [1.012, 8.943, 11.492], [2.498, 0.951, 5.69], [7.126, 8.416, 7.787], [6.422, 2.822, 6.243], [9.533, 4.225, 5.481], [9.559, 5.799, 11.945], [5.562, 7.282, 9.61], [3.912, 3.885, 11.711], [4.544, 10.136, 10.382], [5.906, 7.376, 8.018], [2.115, 3.029, 18.728], [7.882, 4.677, 17.21], [5.256, 7.344, 17.937], [8.864, 6.975, 22.431], [5.422, 9.323, 18.306], [1.86, 8.229, 20.846], [3.599, 9.486, 19.193], [1.864, 0.254, 21.041], [3.613, 9.641, 21.33], [5.363, 8.229, 20.848], [9.434, 0.238, 13.598], [0.116, 5.825, 22.854], [3.613, 3.018, 22.801], [8.863, 5.502, 21.045], [0.113, 8.265, 22.803], [5.362, 2.978, 20.845], [7.109, 3.017, 22.8], [7.112, 8.267, 22.806], [3.614, 0.578, 22.855], [7.758, 9.58, 13.908], [6.984, 4.8, 19.164], [2.866, 1.5, 15.436], [3.613, 4.39, 21.33], [0.113, 9.64, 21.333], [2.409, 3.996, 16.951], [3.383, 6.39, 13.031], [0.114, 3.016, 22.799], [7.112, 0.578, 22.859], [1.864, 2.98, 20.845], [7.153, 9.094, 19.247], [8.012, 6.736, 17.426], [3.614, 5.827, 22.857], [5.994, 9.503, 16.221], [8.862, 8.229, 20.848], [5.365, 0.254, 21.041], [7.099, 2.767, 14.16], [2.274, 6.353, 15.585], [5.362, 5.504, 21.042], [7.554, 4.439, 15.148], [7.113, 9.64, 21.335], [0.368, 0.128, 15.144], [1.865, 6.974, 22.428], [4.239, 3.001, 16.396], [8.195, 2.603, 17.554], [8.934, 8.384, 18.422], [8.862, 0.253, 21.046], [3.49, 1.396, 11.991], [5.364, 1.725, 22.428], [5.219, 7.155, 14.941], [8.863, 1.725, 22.43], [5.363, 6.975, 22.431], [7.112, 5.828, 22.855], [3.636, 4.319, 19.298], [5.924, 8.999, 14.153], [8.697, 9.912, 17.198], [0.114, 0.577, 22.855], [1.864, 1.726, 22.428], [0.107, 9.41, 19.255], [3.668, 1.945, 18.009], [1.843, 8.397, 18.728], [7.112, 4.391, 21.33], [0.848, 1.693, 17.5], [0.114, 4.39, 21.329], [6.134, 0.768, 18.236], [0.193, 7.386, 17.76], [2.57, 6.619, 18.384], [7.382, 0.826, 16.727], [1.866, 5.504, 21.038], [1.073, 5.597, 17.377], [3.609, 8.268, 22.8], [8.862, 2.979, 20.846], [5.156, 5.574, 18.759], [5.124, 1.826, 19.326], [3.75, 6.056, 14.653], [1.62, 0.599, 16.279], [5.791, 2.415, 12.69], [10.295, 9.356, 12.423], [9.811, 2.734, 16.551], [4.114, 4.319, 14.729], [8.526, 1.6, 15.052], [5.484, 4.474, 17.114], [3.608, 7.587, 11.656], [6.432, 7.345, 16.517], [9.225, 5.244, 14.776], [9.851, 4.756, 16.497], [0.581, 4.383, 18.968], [8.632, 1.978, 19.294], [5.902, 2.041, 15.588], [2.213, 9.593, 16.967]]}, "structure_after_r2SCAN": {"cell_angstrom": [10.5, 10.5, 28.0], "elements": "Si O O O O O O O O O Si Si O Si O O O O O Si O O Si Si Si O O Si O O O O O Si Si Si Si O O O Si O Si O O Si O Si O O O O O O O Si Si O O Si O Si Si O O Si O O O O O Si Hf Hf O Hf Hf O O O Hf O Hf O O O O O O O O O O O Hf Hf O O O O O O O O O O O Hf O O O Hf O Hf Hf O Hf O O Hf O Hf Hf O O Hf O O Hf O O Hf Hf O Hf O O O Hf O Hf O O Hf Li Mo Mo O O Li O O O Li Li Li O O Li O O", "tags": "01001000000011111010000110011010001111010101011010101011001001100001111011121212221222222221112211222112122112121211121212221112211121211112122111111111111111111", "positions_angstrom": [[1.001, 0.464, 6.138], [0.847, 9.1, 9.811], [0.733, 9.462, 5.512], [10.414, 1.648, 5.797], [2.592, 9.342, 11.846], [9.079, 9.995, 8.476], [3.467, 5.588, 7.351], [7.79, 6.24, 5.15], [2.524, 7.428, 5.525], [0.857, 7.606, 7.463], [3.625, 1.691, 6.602], [9.263, 5.832, 5.733], [9.923, 3.101, 11.19], [3.934, 10.251, 11.907], [8.313, 1.422, 12.473], [7.771, 3.958, 12.103], [7.312, 6.533, 11.441], [1.061, 4.887, 7.7], [4.67, 10.019, 13.337], [0.24, 6.236, 8.093], [2.949, 3.075, 7.089], [9.174, 3.035, 7.83], [0.988, 7.881, 5.861], [8.225, 5.273, 11.226], [2.584, 3.876, 10.893], [4.939, 6.402, 5.202], [7.831, 2.153, 5.772], [0.525, 1.899, 11.222], [0.132, 6.239, 9.676], [4.55, 7.909, 7.282], [5.001, 2.073, 9.98], [6.599, 3.22, 7.83], [0.977, 0.293, 7.744], [2.572, 4.368, 7.963], [8.403, 2.591, 11.397], [0.09, 10.29, 9.0], [0.538, 5.984, 11.211], [7.414, 8.965, 10.32], [10.41, 6.859, 5.141], [5.475, 8.071, 12.094], [3.802, 6.824, 6.317], [7.758, 2.266, 9.972], [9.294, 2.764, 6.206], [8.13, 4.774, 9.662], [5.089, 1.95, 5.934], [6.446, 7.766, 10.873], [2.984, 4.488, 9.482], [7.906, 3.385, 8.807], [1.874, 2.472, 10.567], [3.947, 0.714, 7.836], [0.53, 1.269, 12.677], [9.305, 6.053, 7.357], [10.407, 0.915, 10.111], [6.349, 5.993, 7.312], [1.494, 4.776, 11.633], [4.71, 2.359, 11.584], [7.565, 9.588, 8.806], [6.233, 4.165, 5.376], [1.414, 7.257, 11.616], [6.339, 5.727, 5.706], [6.504, 0.295, 8.58], [4.988, 0.661, 9.152], [1.101, 8.838, 11.4], [2.498, 0.951, 5.69], [7.126, 8.416, 7.787], [6.422, 2.822, 6.243], [9.533, 4.225, 5.481], [9.623, 5.746, 11.938], [5.596, 7.206, 9.596], [3.958, 3.784, 11.699], [4.584, 10.087, 10.357], [5.906, 7.376, 8.018], [2.344, 2.561, 18.575], [8.12, 4.278, 17.106], [5.518, 6.928, 17.758], [9.116, 6.485, 22.261], [5.672, 8.894, 18.174], [2.112, 7.739, 20.676], [3.836, 9.028, 19.019], [2.115, -0.236, 20.871], [3.865, 9.151, 21.16], [5.614, 7.739, 20.678], [9.546, 0.063, 13.5], [0.368, 5.335, 22.684], [3.865, 2.528, 22.631], [9.115, 5.012, 20.874], [0.365, 7.775, 22.633], [5.613, 2.488, 20.675], [7.361, 2.527, 22.63], [7.364, 7.777, 22.636], [3.866, 0.088, 22.685], [7.811, 9.446, 13.803], [7.202, 4.395, 19.0], [3.031, 1.1, 15.27], [3.865, 3.9, 21.16], [0.365, 9.15, 21.162], [2.608, 3.547, 16.786], [3.528, 6.126, 12.921], [0.366, 2.527, 22.629], [7.364, 0.088, 22.689], [2.115, 2.49, 20.675], [7.418, 8.628, 19.082], [8.274, 6.335, 17.26], [3.866, 5.337, 22.687], [6.146, 9.168, 16.12], [9.114, 7.739, 20.678], [5.617, -0.236, 20.87], [7.227, 2.496, 14.099], [2.526, 5.976, 15.484], [5.614, 5.014, 20.871], [7.729, 4.136, 15.064], [7.364, 9.15, 21.164], [0.523, -0.243, 14.977], [2.116, 6.484, 22.258], [4.405, 2.612, 16.229], [8.422, 2.205, 17.437], [9.185, 7.975, 18.24], [9.114, -0.237, 20.875], [3.568, 1.301, 12.019], [5.616, 1.235, 22.258], [5.42, 6.874, 14.777], [9.115, 1.235, 22.26], [5.614, 6.485, 22.26], [7.363, 5.338, 22.684], [3.872, 3.846, 19.125], [6.002, 8.81, 14.083], [8.904, 9.504, 17.013], [0.366, 0.088, 22.685], [2.116, 1.237, 22.258], [0.366, 8.97, 19.076], [3.914, 1.512, 17.826], [2.096, 7.949, 18.549], [7.363, 3.901, 21.16], [1.07, 1.244, 17.362], [0.366, 3.9, 21.159], [6.448, 0.343, 18.158], [0.45, 6.944, 17.6], [2.842, 6.161, 18.241], [7.599, 0.446, 16.594], [2.118, 5.015, 20.868], [1.313, 5.155, 17.244], [3.861, 7.778, 22.63], [9.114, 2.489, 20.676], [5.357, 5.161, 18.607], [5.372, 1.431, 19.126], [3.98, 5.737, 14.513], [1.809, 0.17, 16.109], [5.92, 2.285, 12.584], [10.334, 9.181, 12.287], [10.03, 2.336, 16.417], [4.374, 4.001, 14.573], [8.725, 1.359, 14.957], [5.662, 4.044, 16.979], [3.612, 7.464, 11.66], [6.687, 6.934, 16.332], [9.432, 4.902, 14.691], [10.085, 4.33, 16.368], [0.824, 3.926, 18.822], [8.829, 1.491, 19.142], [6.078, 1.625, 15.46], [2.417, 9.147, 16.764]]}, "run_times": ["melt and quench of 2 cells with the learned potential PET-MAD, 64 runs (161 atoms): 2,026 to 5,312 s each on 4 vCPUs (AMD EPYC, Intel Xeon).", "r²SCAN relaxation, 128 runs (161 atoms): 101 to 1,311 s each on 16 vCPUs (AMD EPYC, Intel Xeon).", "HSE06 single point, 4 runs (161 atoms): 416 to 1,036 s each on 16 vCPUs (AMD EPYC, Intel Xeon)."]}